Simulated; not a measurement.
{"formula": "SrPd2Au", "space_group": "R-3m", "property": "plasma frequency and Fermi velocity", "method": {"name": "r²SCAN", "program": "The DFT code and BoltzTraP2 26.3.1", "known_error": "In our tests on 28 metals, its plasma frequencies missed the measured ones by 13% in the median and were mostly too high, most of all in the magnets Fe and FeSn, at 1.7 and 2.6 times the measured."}, "notes": ["BoltzTraP2 interpolated the bands from 98 irreducible k-points. The sums over the Fermi surface are at 300 K, without spin–orbit coupling. The plasma frequency is Drude's, unscreened. All electrons are taken to have one mean free path λ, which isn't calculated. Correlations that make electrons heavier are left out."], "structure": {"cell": {"a": 5.578, "c": 26.946}, "sites": [["Sr", "3a", 0, 0, 0], ["Sr", "6c", 0, 0, 0.1386], ["Pd", "18h", 0.1654, 0.8346, 0.2496], ["Au", "3b", 0, 0, 0.5], ["Au", "6c", 0, 0, 0.3329]], "relaxed_in": "r²SCAN", "starting_structure": "a calculated one from the Alexandria database"}, "values": {"plasma_frequency_eV": 2.96, "rms_fermi_velocity_1e5_m_per_s": 4.94, "resistivity_times_mean_free_path_1e-16_ohm_m2": 30.4, "lowest_plasma_frequency_eV": 2.72, "highest_plasma_frequency_eV": 3.38, "resistivity_times_mean_free_path_along_best_axis_1e-16_ohm_m2": 26.2, "resistivity_times_mean_free_path_along_worst_axis_1e-16_ohm_m2": 33.0}, "ground_state": {"method": "r²SCAN", "program": "dft", "energy_above_hull_meV_per_atom": 0, "magnetic_order": "none"}, "notes_on_the_results": {"notes": ["The plasma frequency is 2.72 eV in the ab plane and 3.38 along c, with a root mean square of 2.96. On their own k-mesh, these sums have 0.28 states per eV and atom at the Fermi level.", "The resistivity times λ is 33.0 × 10⁻¹⁶ Ω m² in the ab plane and 26.2 along c, with a harmonic mean of 30.4."]}, "run_times": {"this_property": ["r²SCAN single point with band energies (12 atoms, 196 k-points, bands at 42 k-points): 23 s on 4 vCPUs (AMD EPYC).", "r²SCAN single point with band energies, 2 runs (12 atoms, 196 k-points): 12 s (bands at 98 k-points) and 29 s (bands at 320 k-points) on 16 vCPUs (AMD EPYC).", "BoltzTraP2, band interpolation and Boltzmann transport, 2 runs (12 atoms, 6 bands): 3 s (42 irreducible k-points) and 3 s (98 irreducible k-points) on 4 vCPUs (AMD EPYC).", "Together these used 13 vCPU-minutes."]}}